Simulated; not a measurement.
{"title": "Cl* + H* → HCl(g), at the two atoms of one dimer (Ge–Cl and Ge–H) on otherwise H-covered Si(001)-2×1", "sort": "recombinative desorption", "process": "epitaxy on Si from the vapour, or its doping, pretreatment or contamination", "equation": "Cl* + H* → HCl(g)", "surface": "H-covered Si(001)-2×1: rows of dimers, eight to a cell. Each dangling bond bears H, except at the reacting site. The site is the two atoms of one dimer (Ge and Ge), of which the first bears Cl and the second H. In the equation, * marks a group on the surface.", "series": [{"series": "recombinative desorption, as the reaction changes (crystal: Si; face: (001)-2×1; cover of the other sites: H; site: the two atoms of one dimer; site's atoms: Ge and Ge)", "what_changes": "the reaction", "here": "Cl* + H* → HCl(g), at the two atoms of one dimer (Ge–Cl and Ge–H)"}, {"series": "recombinative desorption, as the site's atoms change (reaction: Cl* + H* → HCl(g); crystal: Si; face: (001)-2×1; cover of the other sites: H; site: the two atoms of one dimer)", "what_changes": "the site's atoms", "here": "at the two atoms of one dimer (Ge–Cl and Ge–H)"}, {"series": "recombinative desorption, as the cover of the other sites changes (reaction: Cl* + H* → HCl(g); crystal: Si; face: (001)-2×1; at the two atoms of one dimer (Ge–Cl and Ge–H))", "what_changes": "the cover of the other sites", "here": "H"}, {"series": "recombinative desorption, as the crystal changes (reaction: Cl* + H* → HCl(g); face: (001)-2×1; cover of the other sites: H; strain: that of growth on Si; at the two atoms of one dimer (Ge–Cl and Ge–H))", "what_changes": "the crystal", "here": "Si"}, {"series": "recombinative desorption, as the face changes (reaction: Cl* + H* → HCl(g); crystal: Si; cover of the other sites: H; site's atoms: Ge and Ge)", "what_changes": "the face", "here": "(001)-2×1, at the two atoms of one dimer (Ge–Cl and Ge–H)"}, {"series": "recombinative desorption, as the site changes (reaction: Cl* + H* → HCl(g); crystal: Si; face: (001)-2×1; cover of the other sites: H; site's atoms: Ge and Ge)", "what_changes": "the site", "here": "at the two atoms of one dimer (Ge–Cl and Ge–H)"}], "method": {"slab": "The slab has 7 atomic layers, and was built at the bulk's r²SCAN+rVV10 lattice constants. Its lowest two layers are held, as is the underside's ending of H. The top's reconstruction and cover were chosen, and weren't tested against others. For this record DFT relaxed all but the 64 held atoms of the slab's 160 (Ge₂Si₁₁₀H₄₇Cl), in a periodic cell of 15.37 by 15.37 Å at 90° (2.36 nm²) that is 25 Å high.", "dft": "Plane-wave PAW DFT in our DFT code, with a cutoff of 510 eV (around which the plane waves fade out), the single k-point (0.25, 0.25), Gaussian smearing of 0.02 eV and a dipole correction. Each gas is one molecule in a box, at the same cutoff. Structures were converged on r²SCAN+rVV10's own forces, to 0.03 eV/Å unless a doubt says otherwise, by our optimiser, in which a learned potential only chooses the next point. Each energy is then a single point with a search for lower electronic states, magnetic ones included. The values in HSE06-D3(BJ), rev-vdW-DF2, RPBE and ωB97M-V are such single points on r²SCAN+rVV10's structures, and not those methods' own minima or saddles. RPBE has no dispersion term, so can put a state that dispersion binds, as it does a large adsorbed molecule, far too high.", "search": "Paths were searched with the potential PET-MAD (PET-MAD-S 1.6, learned from r²SCAN without spin), with D3(BJ) added. From 3 choices of reacting atoms it relaxed 189 poses with the bonds half made, tried to climb from 3 of them to saddles, and drove the bonds from 20 other starts, and found 23 paths, repeats included. 2 of the lowest paths were then tried in DFT. The record gives one that runs downhill from the gas if there is one, and otherwise the lowest, preferring those without side reactions. A lower path, or another reaction altogether, may exist.", "clusters": "A value “on a cluster” is the slab's in ωB97M-V, plus the named method's less ωB97M-V's on H13ClGe2Si7, which is cut from each structure around the reacting atoms, with H on its 12 cut bonds. A gas is its own cluster. Those runs are our DFT code's, all-electron and scalar-relativistic, with the functionals in x2c-TZVPPall with added diffuse functions, and with no counterpoise correction. CCSD(T) is on restricted Hartree–Fock orbitals, with a frozen core and frozen natural orbitals, in x2c-TZVPPall, and MP2 adds the step to x2c-QZVPPall with diffuse functions, without extrapolating. Whatever the cluster leaves out, such as most of a molecule's binding by dispersion, stays the hybrid's. As a test of the cut, the change from r²SCAN+rVV10 to ωB97M-V in the reaction energy differs by 0.04 eV between cluster and slab, or 2% of that value.", "zero_point_terms": "They are harmonic, from the vibrations of 8 atoms at and around the reacting bonds, with all the others held. Each is for r²SCAN+rVV10's own states, and needn't suit a method whose value is between others."}, "known_errors": ["This sort of step missed our check against measurements. Against 6 measured barriers to the desorption of H₂ from Si, Ge and diamond, and of HCl and HBr from Ge, with zero-point terms added and the lowest of our mechanisms for each, r²SCAN+rVV10 was off by 0.33 eV on average (15% of their mean size), and too high in 4. On the same structures the error was 0.34 eV (15%) in HSE06-D3(BJ), 0.43 eV (19%) in rev-vdW-DF2, 0.49 eV (21%) in RPBE. Of 8 differences over 0.3 eV between those cases, r²SCAN+rVV10 had the right sign in 8, and was off by 0.63 eV (39%) on average. Most of the references rest on desorption peaks with an assumed prefactor, and are uncertain by about 15%. The largest misses, on diamond, are each for one mechanism. ", "In 94 random steps of this kind, a second search with two to four times the tries found a path more than 0.1 eV lower, or one with no barrier, in 6, where barriers averaged 1.0 eV. Six slower ones hadn't ended, and neither search can find a mechanism that wasn't among its routes.", "On our structures, mostly of non-metals, VASP's single points repeated 133 of r²SCAN+rVV10's barriers to 0.008 eV on average (1% of their mean size), and 159 reaction energies to 0.012 eV (1%). A finer k-mesh moved such values by under 0.01 eV on average (under 1%), and by 0.17 eV at most.", "Energies are electronic ones, extrapolated to no smearing, with no zero-point, thermal or entropy terms and no spin–orbit coupling. They hold for this slab and coverage, and the slab's size wasn't varied for this case."], "reacting_bonds": {"site_and_mechanism": "the two groups join and leave", "bonds_to_form": ["Cl160–H159"], "bonds_to_break": ["Ge12–H159"], "pairs_that_the_search_drew_together": ["Ge12–Cl160"], "bonds_free_to_break_or_stay": ["Ge11–Cl160"]}, "outcome": "No saddle was found. The path rose to a shallow minimum 1.88 eV above its start. So as far as it was followed, the step needs only the rise to the products apart. The rest of the way to the gas wasn't calculated.", "values": [{"quantity": "rise with no saddle", "definition": "The energy of the products apart less that of the surface before the step. r²SCAN+rVV10 found no saddle on the way. The other methods didn't test for one.", "eV": {"r²SCAN+rVV10": 2.21, "CCSD(T) on a cluster": 2.19, "HSE06-D3(BJ)": 2.19, "rev-vdW-DF2": 1.89, "RPBE": 1.57, "ωB97M-V": 2.3}, "agreement": "The slab's 4 methods with dispersion span 0.41 eV, or 19% of r²SCAN+rVV10's value.", "zero_point_term_to_add_eV": {"r²SCAN+rVV10": -0.06}}, {"quantity": "reaction energy", "definition": "The energy of the products apart less that of the surface before the step. It's negative where the step releases energy. The surface after is the lowest of 3 relaxed forms.", "eV": {"r²SCAN+rVV10": 2.21, "CCSD(T) on a cluster": 2.19, "HSE06-D3(BJ)": 2.19, "rev-vdW-DF2": 1.89, "RPBE": 1.57, "ωB97M-V": 2.3}, "agreement": "The slab's 4 methods with dispersion agree on the sign, and span 0.41 eV, or 19% of r²SCAN+rVV10's value. RPBE, without dispersion, has the same sign as r²SCAN+rVV10.", "zero_point_term_to_add_eV": {"r²SCAN+rVV10": -0.06}}, {"quantity": "reaction energy before anything leaves", "definition": "The energy of the path's end less that of the surface before the step.", "eV": {"r²SCAN+rVV10": 1.88, "CCSD(T) on a cluster": 1.98, "HSE06-D3(BJ)": 1.85, "rev-vdW-DF2": 1.6, "RPBE": 1.59, "ωB97M-V": 2.0}, "agreement": "The slab's 4 methods with dispersion agree on the sign, and span 0.40 eV, or 21% of r²SCAN+rVV10's value. RPBE, without dispersion, has the same sign as r²SCAN+rVV10.", "zero_point_term_to_add_eV": {"r²SCAN+rVV10": -0.05}}, {"quantity": "desorption energy of what leaves", "definition": "The energy of the products apart less that of the path's end. It includes the surface's relaxation afterwards, and no barrier to it was searched for.", "eV": {"r²SCAN+rVV10": 0.34, "CCSD(T) on a cluster": 0.21, "HSE06-D3(BJ)": 0.34, "rev-vdW-DF2": 0.29, "RPBE": -0.02, "ωB97M-V": 0.29}, "agreement": "The slab's 4 methods with dispersion agree on the sign, and span 0.05 eV, or 15% of r²SCAN+rVV10's value.", "zero_point_term_to_add_eV": {"r²SCAN+rVV10": -0.02}}], "states": {"about": "All of these are r²SCAN+rVV10's, unless a key names another method. An atom's number is its place in the cell, and a bonded neighbour is any atom within about 1.3 times the sum of the covalent radii, which at a saddle can be a mere contact. Energies count from the surface before the step, with any arriving gas far away. Stiff vibrations are the harmonic ones above 1300 cm⁻¹, of the atoms around the reacting bonds alone. Bader's charges are left out where their basins were doubtful, and on a slab with covalent bonds between like atoms, where their signs can mislead. Löwdin's are on another scale, and are too positive by the electrons that their orbitals miss, as their mean shows. A slab's gap and edges are those of the whole thin slab at its k-points, surface states and underside included, so they aren't the material's own. Those points omit Γ, so they can overstate even the slab's gap, and serve only to compare states. Where a molecule has no bound empty level, its LUMO is a state of its box. The dipole is the whole cell's, and is positive where its positive end is on top.", "in_order": [{"state": "the surface before the step", "is": "a minimum", "energy_eV": 0.0, "lengths_Å": {"Cl160–H159": 3.88, "Ge12–H159": 1.53, "Ge12–Cl160": 3.87, "Ge11–Cl160": 2.19}, "stiff_vibrations_per_cm": [2077], "bonded_neighbours_Å": {"Ge11": "Cl160 2.19, Si23 2.39, Si27 2.39, Ge12 2.50", "Ge12": "H159 1.53, Si24 2.39, Si28 2.39, Ge11 2.50", "H159": "Ge12 1.53", "Cl160": "Ge11 2.19"}, "loewdin_charges_e": {"Ge11": 0.28, "Ge12": 0.05, "H159": 0.0, "Cl160": -0.28, "mean of all atoms": 0.04}, "gap_eV": {"r²SCAN+rVV10": 1.98, "HSE06-D3(BJ)": 2.44}, "band_edges_from_the_vacuum_eV": {"r²SCAN+rVV10": {"highest_filled": -5.54, "lowest_empty": -3.55}, "HSE06-D3(BJ)": {"highest_filled": -5.79, "lowest_empty": -3.35}}, "dipole_e_Å": -0.02}, {"state": "the path's start", "is": "a minimum", "energy_eV": 0.0, "lengths_Å": {"Cl160–H159": 3.84, "Ge12–H159": 1.53, "Ge12–Cl160": 3.85, "Ge11–Cl160": 2.19}}, {"state": "the path's end", "is": "a minimum", "energy_eV": 1.88, "lengths_Å": {"Cl160–H159": 1.35, "Ge12–H159": 2.31, "Ge12–Cl160": 3.49, "Ge11–Cl160": 2.75}, "stiff_vibrations_per_cm": [1964], "bonded_neighbours_Å": {"Ge11": "Si23 2.38, Si27 2.38, Ge12 2.51, Cl160 2.75", "Ge12": "Si24 2.45, Si28 2.45, Ge11 2.51", "H159": "Cl160 1.35", "Cl160": "H159 1.35, Ge11 2.75"}, "loewdin_charges_e": {"Ge11": 0.21, "Ge12": -0.23, "H159": 0.23, "Cl160": -0.11, "mean of all atoms": 0.04}, "gap_eV": {"r²SCAN+rVV10": 1.64, "HSE06-D3(BJ)": 2.07}, "dipole_e_Å": 0.18}, {"state": "the surface after the step", "is": "a minimum", "bonded_neighbours_Å": {"Ge11": "Si23 2.38, Si27 2.38, Ge12 2.47", "Ge12": "Si24 2.46, Si28 2.46, Ge11 2.47"}, "loewdin_charges_e": {"Ge11": 0.19, "Ge12": -0.16, "mean of all atoms": 0.04}, "gap_eV": {"r²SCAN+rVV10": 1.22, "HSE06-D3(BJ)": 1.64}, "band_edges_from_the_vacuum_eV": {"r²SCAN+rVV10": {"highest_filled": -5.28, "lowest_empty": -4.06}, "HSE06-D3(BJ)": {"highest_filled": -5.47, "lowest_empty": -3.83}}, "dipole_e_Å": 0.16}, {"state": "the leaving gas", "is": "a molecule of HCl", "lengths_Å": {"Cl160–H159": 1.28}, "stiff_vibrations_per_cm": [2972], "bonded_neighbours_Å": {"H159": "Cl160 1.28", "Cl160": "H159 1.28"}, "loewdin_charges_e": {"H159": 0.28, "Cl160": -0.19, "mean of all atoms": 0.05}, "homo_lumo_gap_eV": {"r²SCAN+rVV10": 7.77, "HSE06-D3(BJ)": 8.29}}]}, "structures": {"about": "Positions in Å of the reacting groups and the atoms that hold them, with the vacuum along +z. The slab is periodic in its plane, so two bonded atoms may be printed a cell apart. The minima and saddles are r²SCAN+rVV10's.", "the path's start": "Ge11 8.39 7.69 14.97; Ge12 10.89 7.69 15.03; Si23 7.78 5.72 13.76; Si24 11.44 5.74 13.77; Si27 7.78 9.66 13.76; Si28 11.44 9.64 13.77; H159 11.39 7.69 16.48; Cl160 7.59 7.69 17.00", "the path's end": "Ge11 8.64 7.69 14.69; Ge12 11.06 7.69 15.33; Si23 7.77 5.69 13.74; Si24 11.44 5.81 13.81; Si27 7.77 9.69 13.74; Si28 11.44 9.56 13.81; H159 9.57 7.68 17.11; Cl160 8.26 7.68 17.41"}, "run_times": ["relaxations with the learned potential PET-MAD and D3(BJ) (160 atoms): 22 s on 8 vCPUs (Intel Xeon).", "search for the step's paths with the learned potential PET-MAD and D3(BJ) (160 atoms): 3,049 s on 16 vCPUs (AMD EPYC).", "r²SCAN+rVV10 relaxation in our DFT code, with the learned potential PET-MAD choosing the steps, 4 runs (158 to 160 atoms): 47 to 65 s each on 16 vCPUs (AMD EPYC).", "r²SCAN+rVV10 single point in our DFT code, with a search for lower electronic states, 7 runs (158 to 160 atoms): 77 to 360 s each on 16 vCPUs (AMD EPYC).", "r²SCAN+rVV10 search for saddles and their ends in our DFT code, with the learned potential PET-MAD choosing the steps (160 atoms): 6,634 s on 16 vCPUs (AMD EPYC).", "r²SCAN+rVV10 relaxation of a molecule in our DFT code, with the learned potential PET-MAD choosing the steps (2 atoms): 21 s on 8 vCPUs (AMD EPYC).", "r²SCAN+rVV10 single point of a molecule in our DFT code, with a search for lower electronic states (2 atoms): 18 s on 8 vCPUs (AMD EPYC).", "rev-vdW-DF2 single point of a molecule in our DFT code, with a search for lower electronic states (2 atoms): 16 s on 8 vCPUs (AMD EPYC).", "RPBE single point of a molecule in our DFT code, with a search for lower electronic states (2 atoms): 10 s on 8 vCPUs (AMD EPYC).", "HSE06-D3(BJ) single point of a molecule in our DFT code, with a search for lower electronic states (2 atoms): 15 s on 8 vCPUs (AMD EPYC).", "ωB97M-V single point of a molecule in our DFT code, with a search for lower electronic states (2 atoms): 36 s on 8 vCPUs (AMD EPYC).", "rev-vdW-DF2 single point in our DFT code, with a search for lower electronic states (160 atoms): 94 s on 16 vCPUs (AMD EPYC).", "RPBE single point in our DFT code, with a search for lower electronic states (160 atoms): 65 s on 16 vCPUs (AMD EPYC).", "HSE06-D3(BJ) single point in our DFT code, with a search for lower electronic states (160 atoms): 24 s on one H200.", "ωB97M-V single point in our DFT code, with a search for lower electronic states (160 atoms): 75 s on one H200.", "rev-vdW-DF2 single points on 2 structures in our DFT code, with a search for lower electronic states (160 atoms): 233 s on 16 vCPUs (Intel Xeon).", "RPBE single points on 2 structures in our DFT code, with a search for lower electronic states (160 atoms): 126 s on 16 vCPUs (AMD EPYC).", "HSE06-D3(BJ) single points on 2 structures in our DFT code, with a search for lower electronic states (160 atoms): 48 s on one H200.", "ωB97M-V single points on 2 structures in our DFT code, with a search for lower electronic states (160 atoms): 126 s on one H200.", "r²SCAN+rVV10 force constants by finite differences in our DFT code, 3 runs (158 to 160 atoms): 555 to 642 s each on 16 vCPUs (AMD EPYC).", "r²SCAN+rVV10 force constants by finite differences in our DFT code (2 atoms): 32 s on 8 vCPUs (AMD EPYC).", "single points of a molecule or a capped cluster in HSE06-D3(BJ), ωB97M-V, r²SCAN+rVV10, in a triple-zeta basis, in our DFT code, 4 runs (2 to 23 atoms): 5 to 46 s each on 8 vCPUs (AMD EPYC).", "CCSD(T) of a molecule or a capped cluster in a triple-zeta basis, with MP2 in a quadruple-zeta one, in our DFT code, 3 runs (21 to 23 atoms): 93 to 200 s each on 32 vCPUs (AMD EPYC, Intel Xeon).", "CCSD(T) of a molecule or a capped cluster in a triple-zeta basis, with MP2 in a quadruple-zeta one, in our DFT code (2 atoms): 5 s on 8 vCPUs (AMD EPYC)."]}